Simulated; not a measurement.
{"property": "capture of carriers at a defect's level", "host": "α-quartz SiO₂", "formula": "SiO2", "space_group": "P3_221", "defect": "P on a site of Si next to Sn on a site of Si", "symbol": "P_Si–Sn_Si", "level": "(+1/0)", "series": ["Capture at the levels of P_Si–Sn_Si in α-quartz SiO₂", "Capture at the (+1/0) level of P_Si in α-quartz SiO₂, alone and with a neighbouring defect", "Capture at the (+1/0) level of Sn_Si in α-quartz SiO₂, alone and with a neighbouring defect"], "method": "Every value is calculated by DFT, and not measured, in our plane-wave PAW DFT code. Each is under its method's name: the screened hybrid HSE06; DD-r²SCAN, which is r²SCAN with a share of 1/ε∞ = 0.417 of unscreened exact exchange; the middle-range hybrid HISS; or plain r²SCAN, whose gap is too narrow. The cell has 144 sites, on r²SCAN's lattice, with one mean-value k-point and smooth cutoffs centred on 510 eV (HSE06 and HISS) and 540 eV (DD-r²SCAN and r²SCAN). Each charge's start came from a search of many sites, shapes and spins in r²SCAN and HSE06, on an earlier build. HSE06 relaxed those starts. To find two states that a downhill path joins, one charge's structure is then given the other charge and relaxed. Each method relaxed both states at those spins, and followed each along the line through the minima, with closed shells kept unpolarised. Lower electronic states were searched for at both minima's structures, and not at the other points. The points take a looser SCF tolerance than the default, which moved a test's energy by under 0.2 meV. Where the carrier leaves its orbital on the defect, the difference of the two curves is extended as a straight line. Levels have Kumagai and Oba's correction (Phys. Rev. B 89, 195205), and count from that method's own band edges. The ions beyond the cell are added, as a second vibration that a point charge displaces, to the relaxation energies, Huang–Rhys factors, light, barriers and cross-sections. Cross-sections follow Alkauskas, Yan and Van de Walle (Phys. Rev. B 90, 075202), on each method's anharmonic curves. All take HSE06's electron–phonon coupling with the bands within 26 meV of the edge, uncorrected for the cell's charge, and a point charge's Sommerfeld factor at HSE06's harmonic mean mass. That analysis is by our own code. There is no spin–orbit coupling, dispersion term, vibrational entropy or narrowing of the gap by vibrations.", "lab_check": {"result": "This kind missed most of the marks that were set before it was compared with measurements. Only its levels passed. The figures are HSE06's, mostly for Si, Ge and GaN, and no gate oxide or silicon nitride was checked.", "levels": "Passed in HSE06 and DD-r²SCAN, and missed in the other two. 55 of 57 were found, and missed by 0.13 eV on average (10% of the gap), and by up to 0.67. DD-r²SCAN's missed by 0.13, HISS's by 0.18 and r²SCAN's by 0.28. Differences within a host missed by 0.14 eV, which is 90% of their mean size, though those over 0.2 eV had the right sign in 93% of pairs. The only three in oxides (Ga₂O₃ and ZnO) were all about 0.4 eV too shallow (34 to 71% of their depth). HSE06's gaps of GaN and AlN are 8% too narrow, and the other hybrids' 5 to 16% too wide. Oxides' gaps may be further off.", "relaxation_energies": "Missed. 20 were too large by 0.17 eV on average (53% of the measured mean), as an offset and not a factor, and the other hybrids' were larger still. In GaN about 0.07 eV of that comes from how the measured ones are defined. Changes within a host were good to 28%, and those over 0.1 eV had the right sign in 96% of pairs. Ten phonon energies were 37% too low, largely as they leave out the ions beyond the cell.", "light": "Missed. All 16 energies were too low, by 0.45 eV on average (17%; DD-r²SCAN's missed by 12% and HISS's by 11%) and by up to 1.3 in ZnO, though changes over 0.2 eV within a host all had the right sign. Ten widths in GaN were within 11% on average, but their order was unreliable.", "cross_sections": "Missed badly. 30 of 44 got a value. The 16 that release under three times their relaxation energy were off by a median factor of 10, and by up to 10⁵. The other 14 were off by a median factor of about 6,000, and by up to 10¹⁰ or more, nearly all too low, as were all 7 at attractive centres.", "barriers": "Missed. The cross-sections' own had a value for only 11, which missed by 0.02 eV on average, or as much as their size. Of the 16 classical barriers on the curves, 8 were under 0.1 eV, and the rest were 0.12 to 2.3 eV. So a high barrier or a small cross-section here doesn't show that the real capture is slow."}, "known_error": "A random sample, of 69 levels of 25 defects, was repeated in HSE06 in a cell about twice as large, at one k-point. In gaps over 2 eV the levels moved by 0.3% of the gap on average, the relaxation energies by 1.5% of their mean and the barriers by 5% of theirs. In narrower gaps those were 1.3%, 7% and 27%, the last mostly in a few cases. Cross-sections typically moved under twofold, but at worst by over 10⁵ (in Ge). By the later, fuller set of those repeats, about one in nine distances between the minima, and one in seven Huang–Rhys factors, moved by 10% or more. Searching 26 crossings in all coordinates changed their barriers by about 20% of their mean, and lowered 5 by over 0.1 eV. In a small cell, VASP's HSE06 repeated 172 sums of the two relaxation energies to 0.3% of their mean in the wider gaps, and to 0.5% in the narrower. In one more it ended in another electronic state, and was 55% higher. A barrier that rests on an extended curve is rough. Searching 61 defects again, with three times the random moves, found a lower state at 7 of their 183 stable charges (4%).", "definitions": "Q is the mass-weighted distance along the straight line from the higher charge's minimum (x = 0) to the lower's (x = 1). A charge's relaxation energy is its energy at the other's structure above its own minimum. Its phonon energy is from the cell's curvature along Q about that minimum, and its Huang–Rhys factor counts the phonons in its relaxation. A barrier on the curves is the least classical energy at which the two states meet, with the carrier at its band's edge. Tunnelling or a crossing off the line can make a real activation energy far lower, and a repulsive centre's field adds to it. Marcus's is (released − λ)²/4λ, for the mean relaxation energy λ, where the two are within twofold. A capture is inverted if it releases more than the final charge's relaxation energy. Light's energies are vertical ones, between the level and that band's edge. They're given where they lie in the gap and both charges keep the carrier on the defect, and don't show that it glows. A width is at half height, for a Gaussian. It takes one vibration along the line for all those in the cell, and so is narrower than they would give wherever soft and stiff ones both take part. A cross-section is for direct capture by many phonons alone, into one final structure, and is the coefficient over √(3kT/m), with the density-of-states mass. It leaves out capture through excited or hydrogen-like states, other vibrations, Auger capture and light, so a real one can be far larger. The carrier is taken to be in its band, though many oxides trap holes by themselves. A host's atom between the sites, with an empty site beside it, has sometimes just swung aside by about 1 Å, with its bonds whole. A small v is a vacancy.", "notes_with_values_in_HSE06_unless_they_name_another_method": ["Some of these results are doubtful; see the notes after them."], "band_gap_eV": {"HSE06": 7.82, "DD-r²SCAN": 10.58, "HISS": 8.97, "r²SCAN": 6.61}, "level_above_valence_band_eV": {"HSE06": 4.89, "DD-r²SCAN": 6.66, "HISS": 5.75, "r²SCAN": 3.89}, "distance_between_the_minima_u½Å": {"HSE06": 6.45, "DD-r²SCAN": 6.89, "HISS": 6.8, "r²SCAN": 6.54}, "longest_move_of_an_atom_Å": {"HSE06": 0.74, "DD-r²SCAN": 0.79, "HISS": 0.78, "r²SCAN": 0.75}, "part_of_each_relaxation_energy_from_ions_beyond_the_cell_eV": 0.33, "states": [{"charge": 1, "net_spin_μB": 0, "structure_in_HSE06": "One Sn lies on a 4-fold site of Si, with 4 O at 1.89 to 1.97 Å. One P lies on a 4-fold site of Si, with 4 O at 1.52 to 1.53 Å. Those two atoms are 3.27 Å apart.", "relaxation_energy_eV": {"HSE06": 2.09, "DD-r²SCAN": 2.37, "HISS": 2.33, "r²SCAN": 1.99}, "phonon_energy_meV": {"HSE06": 20, "DD-r²SCAN": 20, "HISS": 20, "r²SCAN": 19}, "Huang_Rhys_factor": {"HSE06": 93.0, "DD-r²SCAN": 100.0, "HISS": 100.0, "r²SCAN": 90.0}}, {"charge": 0, "net_spin_μB": 1, "structure_in_HSE06": "One Sn lies 0.31 Å from a 4-fold site of Si, with 4 O at 1.96 to 2.17 Å. One P lies 0.32 Å from a 4-fold site of Si, with 4 O at 1.49 to 1.54 Å. Those two atoms are 3.19 Å apart.", "relaxation_energy_eV": {"HSE06": 1.71, "DD-r²SCAN": 2.03, "HISS": 1.95, "r²SCAN": 1.65}, "phonon_energy_meV": {"HSE06": 25, "DD-r²SCAN": 26, "HISS": 25, "r²SCAN": 24}, "Huang_Rhys_factor": {"HSE06": 58.0, "DD-r²SCAN": 69.0, "HISS": 66.0, "r²SCAN": 57.0}}], "electron_capture": {"reaction": "P_Si–Sn_Si(+1) + e⁻ → P_Si–Sn_Si(0)", "centre": "attractive", "energy_released_eV": {"HSE06": 2.94, "DD-r²SCAN": 3.92, "HISS": 3.22, "r²SCAN": 2.71}, "barrier_on_the_curves_eV": {"HSE06": "not found, as the level stops moving", "DD-r²SCAN": "not found, as the level stops moving", "HISS": "not found, as the level stops moving", "r²SCAN": "not found, as the level stops moving"}, "Marcus's_barrier_eV": {"HSE06": 0.14, "DD-r²SCAN": 0.34, "HISS": 0.14, "r²SCAN": 0.11}, "emitted_light_eV": {"HSE06": 1.23, "DD-r²SCAN": 1.89, "HISS": 1.27, "r²SCAN": 1.07}, "its_width_at_0_K_eV": {"HSE06": 0.49}, "absorbed_light_that_frees_the_carrier_eV": {"HSE06": 5.03, "DD-r²SCAN": 6.28, "HISS": 5.55, "r²SCAN": 4.71}, "no_cross_section": "The curves give none."}, "hole_capture": {"reaction": "P_Si–Sn_Si(0) + h⁺ → P_Si–Sn_Si(+1)", "centre": "neutral", "energy_released_eV": {"HSE06": 4.89, "DD-r²SCAN": 6.66, "HISS": 5.75, "r²SCAN": 3.89}, "barrier_on_the_curves_eV": {"DD-r²SCAN": "over 2.5", "HISS": "over 2.5"}, "Marcus's_barrier_eV": {"HSE06": 1.17, "DD-r²SCAN": 2.27, "HISS": 1.53, "r²SCAN": 0.59}, "emitted_light_eV": {"HSE06": 2.79, "DD-r²SCAN": 4.3, "HISS": 3.42, "r²SCAN": 1.9}, "its_width_at_0_K_eV": {"HSE06": 0.62, "DD-r²SCAN": 0.64, "HISS": 0.64, "r²SCAN": 0.61}, "absorbed_light_that_frees_the_carrier_eV": {"HSE06": 6.59, "DD-r²SCAN": 8.69, "HISS": 7.7, "r²SCAN": 5.54}, "direct_multiphonon_cross_section_at_300_K_cm²": {"HSE06": "under 1e-24", "DD-r²SCAN": "under 1e-24", "HISS": "under 1e-24", "r²SCAN": 6.8e-21}, "in_HSE06": {"coupling_eV_per_u½Å": 0.0069, "coupling_taken_at": "P_Si–Sn_Si(+1)", "Sommerfeld_factor_at_300_K": 1.0}}, "agreement_between_methods": {"the_level_lies": {"in the gap's upper half": "HSE06, DD-r²SCAN, HISS and r²SCAN"}, "the_electron's_capture_is": {"inverted": "HSE06, DD-r²SCAN, HISS and r²SCAN"}, "the_hole's_capture_is": {"inverted": "HSE06, DD-r²SCAN, HISS and r²SCAN"}, "range_of_λ_among_the_hybrids_as_percent_of_its_mean": 14}, "atoms_in_HSE06": {"orbital_that_takes_the_carrier": "By Löwdin's projections at x = 0.43 and one k-point, which can make like atoms differ, it has 53% on Sn1 (mostly s), 13% on O6 (mostly p), 8% on O1 (mostly p) and 6% on O5 (mostly p), and 1% on the half of the atoms that is furthest from the defect.", "bonds_and_near_distances_that_change_most_Å_from_+1_to_0": ["O1–Sn1 1.967 → 2.173", "O6–Sn1 1.891 → 2.021", "O7–Sn1 1.897 → 1.970", "O5–Sn1 1.890 → 1.962", "Si2–O7 1.616 → 1.583", "Si1–O5 1.622 → 1.591"], "columns": "atom | place at x = 0, in Å from the defect's middle | move to x = 1, in Å | moments at x = 0 and 1, in μB | Bader charges likewise", "nearest_atoms": ["Sn1 | 0.80 -1.06 0.95 | -0.22 0.23 0.08 | 0.00 0.48 | 2.63 2.04", "P1 | -0.80 1.06 -0.95 | 0.11 0.06 -0.19 | 0.00 0.02 | 3.95 3.92", "O1 | 0.12 0.60 0.16 | 0.44 0.19 -0.57 | 0.00 0.12 | -1.50 -1.51", "O2 | -1.64 -0.08 -1.51 | 0.09 0.00 -0.04 | 0.00 0.00 | -1.63 -1.64", "O3 | 0.03 1.62 -2.10 | -0.31 0.19 -0.35 | 0.00 0.01 | -1.63 -1.64", "O4 | -1.73 2.12 -0.36 | 0.09 -0.10 0.03 | 0.00 0.00 | -1.63 -1.64", "O5 | 2.51 -0.60 1.61 | -0.03 -0.08 -0.10 | 0.00 0.05 | -1.45 -1.51", "O6 | -0.34 -1.65 2.34 | 0.01 -0.31 0.10 | 0.00 0.17 | -1.47 -1.48", "O7 | 0.73 -2.26 -0.52 | -0.02 0.06 0.14 | 0.00 0.03 | -1.46 -1.53", "Si1 | 3.35 -1.30 2.81 | -0.04 -0.01 -0.09 | 0.00 0.01 | 3.34 3.34", "Si2 | 1.76 -3.41 -0.98 | -0.07 0.08 0.10 | 0.00 0.00 | 3.34 3.34"]}, "curves_in_HSE06": {"columns": "x | Q in u½Å | the cell's energy in eV above its own minimum, of P_Si–Sn_Si(+1) | of P_Si–Sn_Si(0). Brackets mark a point that the curve leaves out, as one charge's electrons are changing their state there or before it, and a dash one that wasn't obtained.", "points": ["-0.96 | -6.17 | 2.628 | 3.668", "-0.74 | -4.77 | 1.435 | 2.687", "-0.52 | -3.36 | 0.643 | 2.057", "-0.28 | -1.82 | 0.168 | 1.665", "0.00 | 0.00 | 0.000 | 1.374", "0.14 | 0.92 | 0.036 | 1.203", "0.29 | 1.84 | 0.141 | 0.983", "0.43 | 2.77 | 0.313 | 0.722", "0.57 | 3.69 | 0.553 | 0.454", "0.71 | 4.61 | 0.869 | 0.221", "0.86 | 5.53 | 1.268 | 0.060", "1.00 | 6.45 | 1.760 | 0.000", "1.22 | 7.90 | 2.733 | 0.164", "1.42 | 9.18 | 3.820 | 0.615", "1.63 | 10.51 | 5.174 | 1.407", "1.84 | 11.90 | 6.843 | 2.600"]}, "host_crystal": {"primitive_cell_Å": ["4.9192 0.0000 0.0000", "-2.4596 4.2602 0.0000", "0.0000 0.0000 5.4160"], "supercell_matrix": [[-2, 1, 0], [-2, -3, 0], [2, 1, 2]], "nearest_image_Å": 13, "means_over_directions_in_r²SCAN": {"optical_permittivity": 2.4, "static_permittivity": 4.5, "mean_longitudinal_optical_phonon_meV": 124}, "masses_of_one_band_and_valley_in_HSE06": {"electron": {"density_of_states": 0.49, "harmonic_mean": 0.49}, "hole": {"density_of_states": 4.2, "harmonic_mean": 3.0}}}, "notes_on_the_results": {"notes_with_values_in_HSE06_unless_they_name_another_method": ["In HSE06, DD-r²SCAN, HISS and r²SCAN the level stops moving along the line before it reaches the conduction band. An excited state, which an extended curve may follow, or other motions could still take it there, so this doesn't show that electrons are captured slowly.", "In HSE06, DD-r²SCAN, HISS and r²SCAN an atom moves by over 0.6 Å, so one straight vibration describes the change only roughly.", "A level that involves a strongly relaxed state can depend on the cell. "]}, "run_times": ["HSE06 relaxation and search for lower electronic states in our DFT code, 3 runs (144 atoms): 17 to 23 s each on one H100.", "HSE06 in our DFT code: both charges' relaxations, the points of both curves, and the searches for lower electronic states (144 atoms): 168 s on one H100.", "HSE06 relaxation of the perfect supercell, and band edges in the primitive cell, in our DFT code (144 atoms): 15 s on one H200.", "HSE06 electron–phonon couplings with the band edges in our DFT code (144 atoms): 124 s on one H100.", "DD-r²SCAN in our DFT code: both charges' relaxations, the points of both curves, and the searches for lower electronic states (144 atoms): 238 s on one H100.", "DD-r²SCAN relaxation of the perfect supercell, and band edges in the primitive cell, in our DFT code (144 atoms): 14 s on one H200.", "HISS in our DFT code: both charges' relaxations, the points of both curves, and the searches for lower electronic states (144 atoms): 249 s on one H100.", "HISS relaxation of the perfect supercell, and band edges in the primitive cell, in our DFT code (144 atoms): 24 s on one H200.", "r²SCAN in our DFT code: both charges' relaxations, the points of both curves, and the searches for lower electronic states (144 atoms): 589 s on 32 vCPUs (AMD EPYC 9755).", "r²SCAN relaxation of the perfect supercell, and band edges in the primitive cell, in our DFT code (144 atoms): 10 s on 32 vCPUs (AMD EPYC)."]}